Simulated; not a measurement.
{"formula": "NiIrP", "space_group": "F-43m", "property": "band gap", "method": {"name": "HSE06, without phonons or spin–orbit coupling, but for the values that name the coupling", "program": "dft", "known_error": "In our tests HSE06 closed several narrow gaps, of up to 0.3 eV, and an optical one of 0.75 eV. A zero can also be false where the real crystal has a lower symmetry."}, "values": {"band_gap_eV": 0.0, "band_gap_with_spin_orbit_eV": 0.0}, "structure": {"cell": {"a": 5.387}, "sites": [["Ni", "4a", 0, 0, 0], ["Ir", "4b", 0.5, 0.5, 0.5], ["P", "4c", 0.25, 0.25, 0.25]], "relaxed_in": "r²SCAN", "starting_structure": "a calculated one from the Alexandria database"}, "ground_state": {"method": "r²SCAN", "program": "dft", "energy_above_hull_meV_per_atom": 0, "band_gap_eV": 0.0, "band_gap_with_spin_orbit_eV": 0.0, "magnetic_order": "none"}, "notes_on_the_results": {"notes": ["When HSE06 is made self-consistent with spin–orbit coupling, there is still no gap."]}, "run_times": {"this_property": ["HSE06 single point with band energies (3 atoms, 7×7×7 k-mesh, bands at 7 k-points): 35 s on 16 vCPUs (AMD EPYC).", "r²SCAN+SOC single point with band energies (3 atoms, 9×9×9 k-mesh, with a search for the band edges over many further k-points): 11 s on 4 vCPUs (AMD EPYC).", "HSE06+SOC single point with band energies (3 atoms, 7×7×7 k-mesh, bands at 3 k-points): 88 s on 16 vCPUs (AMD EPYC).", "Together these used 34 vCPU-minutes."]}}